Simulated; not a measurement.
{"property": "XPS core-level shifts at a defect", "host": "rutile SnO₂", "formula": "SnO2", "space_group": "P4_2/mnm", "defect": "Al on a site of Sn", "symbol": "Al_Sn(-1)", "charge": -1, "series": ["Core-level shifts of the host's atoms around a guest on a site of Sn in rutile SnO₂"], "method": "Every value is calculated by DFT, and not measured, in the plane-wave PAW program VASP 6.6.1. The cell has 120 sites, on a lattice from r²SCAN in our DFT code, with one mean-value k-point, a cutoff of 410 eV and the PAW files Al_GW, O and Sn_d. The start is the lowest state of this charge in an earlier search of many sites, shapes and spins, in r²SCAN and HSE06. Its relaxation is in the meta-GGA r²SCAN, as a closed shell. That state's bonds, charges and core levels are used to choose at most three atoms, within 5.5 Å of the defect. On that structure, r²SCAN, the screened hybrid HSE06 and the GGA PBEsol give each one's binding energy as the difference of two total energies (ΔSCF), without and with a whole core hole. Its electron leaves the cell, the valence electrons relax, and the atoms and the other core electrons are held. The hole has no spin, and there is no spin–orbit coupling. Such an energy holds a constant of the PAW file, so only its shift is given, from a reference in the same supercell. Our own code aligns each cell with the perfect one by its far atoms' core levels, and takes out the potential of a charged defect's images, as Kumagai and Oba's point charges (Phys. Rev. B 89, 195205) in the crystal's calculated static permittivity. Bader charges are from critic2, with the smooth valence density summed in the whole density's basins, so they can differ from all-electron ones. The warm-ups start from neutral atoms' density, which in a charged cell draws a harmless warning from VASP's mixer (BRMIX).", "definitions": "A positive shift is to a higher binding energy. It's that between two peaks of one sample, with one Fermi level, in the limit of few defects. A defect that moves the Fermi level also moves all the peaks together, which isn't counted. A charged defect's own potential is counted, with no screening by free carriers or by a nearby defect of the other sign. The initial-state part is from the Kohn–Sham core level in the ground state, and the screening part is the rest, which is negative where the electrons screen the hole better than at the reference. The final state is the one that an SCF with a closed shell reached, and there are no satellites, widths or intensities. Few atoms lie beside a dilute defect, so a shift doesn't show that its peak could be seen. A small v is a vacancy.", "lab_check": "This method missed its lab check, whose mark was a mean miss of 25%. On 36 shifts of a host's atom with one or two known bonds changed, r²SCAN's mean miss was 0.63 eV, or 56% of the measured shifts' mean size (59% in HSE06 and 52% in PBEsol). Of the 34 that were measured at 0.3 eV or more, it gave 33 the right sign and 1 almost no shift, but it gave the smaller shift of Si–H in silicon the wrong sign. All are lines of O, C, Si, Ge or As, so no metal's line was checked, and none was measured at a lone defect in a bulk crystal. They are of the same bond at a surface, at an interface or in a film, where its strain, screening and charge differ. Our shift was too large in 13 of the 14 where our defect was charged (mostly O–H), and too small in 15 of the 22 where it was neutral. On 6 shifts between two forms of a guest, mostly in heavily doped or implanted samples, r²SCAN's mean miss was 2.55 eV (89%), with every sign right. Most of that miss is from two shifts in SiO₂ between forms of opposite charge, which it made about 2.5 times too large.", "known_error": "In our tests in r²SCAN, a cell about twice as large moved 35 shifts at 16 charged defects by a mean 0.02 eV (1.5% of their mean size) and at most 0.08, and 12 shifts at 6 neutral ones by a mean 0.04 eV (6%) and at most 0.15, at a deep defect in silicon. A cutoff of 600 eV with harder PAW files for the light elements moved 20 shifts by a mean 0.01 eV (0.7%). Like atoms' core levels in the perfect cells differ by up to 0.04 eV, and mostly by under 0.01, so a shift of under 0.1 eV means little. Searching 61 defects again, with three times the random moves, found a lower state at 7 of their 183 stable charges (4%).", "notes": ["Al's own line isn't given, as this defect is the reference for Al's other forms in this crystal."], "lines": [{"line": "O 1s", "atom": "O4", "which": "the O whose bonds the defect changes most, or one of several such, which is on or near a site of its own, 2.0 Å from the nearest part of the defect", "neighbours_in_r²SCAN": "1 Al at 1.95 Å and 2 Sn at 2.04 to 2.06 Å", "Bader_charge_in_r²SCAN_e": -1.37, "against": "the line of O in the perfect crystal", "shift_eV": {"r²SCAN": -0.73, "HSE06": -0.75, "PBEsol": -0.68}, "agreement_between_methods": "The three methods agree on the sign. They span 0.07 eV, or 10% of their mean size.", "parts_in_r²SCAN_eV": {"initial_state": -0.83, "screening": 0.1}, "alignment_and_images_included_in_r²SCAN_eV": -0.43, "reference_sites_in_r²SCAN": [{"neighbours": "3 Sn at 2.06 to 2.07 Å", "Bader_charge_e": -1.29}]}, {"line": "Sn 3d", "atom": "Sn8", "which": "of the Sn at and around the defect, the one with the largest initial-state shift, which is on or near a site of its own, 3.1 Å from the nearest part of the defect", "neighbours_in_r²SCAN": "6 O at 2.05 to 2.10 Å", "Bader_charge_in_r²SCAN_e": 2.56, "against": "the line of Sn in the perfect crystal", "shift_eV": {"r²SCAN": -0.39, "HSE06": -0.4, "PBEsol": -0.38}, "agreement_between_methods": "The three methods agree on the sign. They span 0.02 eV, or 5% of their mean size.", "parts_in_r²SCAN_eV": {"initial_state": -0.39, "screening": 0.0}, "alignment_and_images_included_in_r²SCAN_eV": -0.41, "reference_sites_in_r²SCAN": [{"neighbours": "6 O at 2.06 to 2.07 Å", "Bader_charge_e": 2.58}]}], "structure_in_r²SCAN": {"shape": "One Al lies on a 6-fold site of Sn, with 6 O at 1.95 to 1.97 Å.", "largest_force_eV_per_Å": 0.03, "triplet_above_the_closed_shell_at_this_structure_and_k_point_eV": 2.54, "nearest_and_most_shifted_atoms": {"columns": "atom, x, y and z (Å from the defect's middle), Bader charge (e), and initial-state shift (eV; O 1s and Sn 3d) from its own site in the perfect crystal, or for one of the defect's own atoms from its reference", "rows": ["Al1 0.000 0.000 0.000 +2.53 –", "O2 -0.887 0.894 1.494 -1.37 -0.83", "O3 0.888 -0.893 -1.493 -1.37 -0.83", "O4 -0.888 0.894 -1.494 -1.37 -0.83", "O5 0.889 -0.893 1.494 -1.37 -0.83", "O6 -1.397 -1.390 0.000 -1.35 -0.82", "O7 1.398 1.391 0.000 -1.35 -0.82", "Sn8 0.000 0.000 -3.124 +2.56 -0.39", "Sn9 0.001 0.001 3.124 +2.56 -0.39", "O10 -3.331 1.479 0.001 -1.29 -0.38", "O11 3.332 -1.478 0.000 -1.29 -0.38", "O12 1.469 -3.338 0.000 -1.29 -0.36", "O13 -1.468 3.338 0.000 -1.29 -0.36", "Sn14 -2.340 -2.326 -1.573 +2.56 -0.33", "Sn15 -2.339 -2.326 1.574 +2.56 -0.33", "Sn16 2.341 2.327 -1.573 +2.56 -0.33"]}, "primitive_cell_Å": ["0.0000 0.0000 3.2007", "4.7596 0.0000 0.0000", "0.0000 4.7596 0.0000"], "supercell_matrix": [[-2, 2, -1], [2, -1, -2], [-2, -2, 1]], "nearest_image_Å": 12.4}, "run_times": ["r²SCAN relaxation in VASP, with core levels and a triplet's single point (120 atoms): 1,060 s on 16 vCPUs (AMD EPYC).", "r²SCAN relaxation of the perfect cell in VASP, with core levels (120 atoms): 275 s on 16 vCPUs (AMD EPYC).", "r²SCAN single point in VASP, and its Bader charges in critic2, 2 runs (120 atoms): 169 to 210 s each on 16 vCPUs (AMD EPYC, Intel Xeon).", "r²SCAN single points without a core hole and with each, in VASP, from a semilocal warm-up, 3 runs (120 atoms): 376 to 983 s each on 16 vCPUs (AMD EPYC).", "HSE06 single point without a core hole, in VASP, from a semilocal warm-up, 2 runs (120 atoms): 693 to 1,136 s each on 16 vCPUs (AMD EPYC, Intel Xeon).", "HSE06 single point with a core hole, in VASP, from a semilocal warm-up, 4 runs (120 atoms): 807 to 1,626 s each on 16 vCPUs (AMD EPYC).", "PBEsol single points without a core hole and with each, in VASP, from a semilocal warm-up, 3 runs (120 atoms): 220 to 293 s each on 16 vCPUs (AMD EPYC).", "PBEsol single point without a core hole, in VASP, from a semilocal warm-up (120 atoms): 95 s on 16 vCPUs (Intel Xeon)."]}